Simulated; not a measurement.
{"series": "Rh(Me-amd)* + H* → Rh* + HMe-amd* (HMe-amd is N,N'-dimethylacetamidine, C4H10N2) (Me-amd is N,N'-dimethylacetamidinate, C4H9N2), on the clean faces of conductors", "what_changes": "the face", "about": "These values are gathered from the members' own records, and the series may have further members that aren't given here. A pair of members is compared in the methods that have both. The methods disagree on it if two put it in opposite orders, each by more than any stated margin, and it's otherwise too close to tell if one is within that margin. Signs are counted likewise. A percentage is null where the mean size is within the margin. Agreement between methods doesn't show that they're right.", "quantities": [{"quantity": "the reaction's energy, in eV", "methods_and_checks": ["Plane-wave PAW DFT. rev-vdW-DF2 made the structures and vibrations, from starts that learned potentials proposed, and r²SCAN+rVV10, optB88-vdW and RPBE are single points on those structures. optB88-vdW is close kin to rev-vdW-DF2, so their agreement shows little, and RPBE has no dispersion, so it binds large fragments too weakly. A star marks what is adsorbed. Each fragment is alone in its cell on a clean face, where a film that grows is crowded and rough. Energies are electronic, with no zero-point energy unless they say so. Against 9 binding energies of H, O and small molecules on Ru, Rh and Ir, derived from measurements, the mean absolute error was 0.33 eV (29% of the mean size) in rev-vdW-DF2, 0.49 (43%) in r²SCAN+rVV10, 0.33 (29%) in optB88-vdW and 0.29 (25%) in RPBE. In rev-vdW-DF2, all of them were too strong. RPBE's error is mostly that of NH₃ and two alkanes, which it binds too weakly or not at all. In rev-vdW-DF2, 7 differences between them of over 0.2 eV (0.61 on average) were 25% off, and 100% had the right sign. So rev-vdW-DF2 missed our pass mark (0.2 eV and 25%, with differences under 50% off and 85% right in sign). Trends between faces are barely tested. No measured case had a halogen, a precursor or a large ligand, or was on Mo or a compound. In all 26 whole reactions that were checked against tabulated enthalpies (of metal halides, carbonyls and RuO₄), all four methods put the way from the gaseous precursor to the film too far uphill, by a mean 1.6 to 1.9 eV a molecule (47% to 57% of the mean size). Their spread doesn't show this error, and how it's shared among the steps is unknown."], "members": [{"member": "MnP-type RhSi(011)", "rev-vdW-DF2": 0.44, "r²SCAN+rVV10": 0.54, "optB88-vdW": 0.5, "RPBE": 0.23}, {"member": "Rh(111)", "rev-vdW-DF2": 0.08, "r²SCAN+rVV10": 0.15, "optB88-vdW": 0.1, "RPBE": 0.21}, {"member": "RhAl(110)", "rev-vdW-DF2": 0.41, "r²SCAN+rVV10": 0.5, "optB88-vdW": 0.37, "RPBE": 0.51}], "agreement": {"margin": 0.05, "all methods but RPBE": {"on_each_member's_sign": {"agree": 3, "disagree": 0}, "on_each_pair's_order": {"agree": 2, "disagree": 0, "too_close_to_tell": 1}}, "all methods": {"on_each_member's_sign": {"agree": 3, "disagree": 0}, "on_each_pair's_order": {"agree": 1, "disagree": 1, "too_close_to_tell": 1}}, "r²SCAN+rVV10 against rev-vdW-DF2": {"on_each_member's_sign": {"agree": 3, "disagree": 0}, "on_each_pair's_order": {"agree": 2, "disagree": 0, "too_close_to_tell": 1}, "mean_difference": 0.0867, "mean_absolute_difference_as_percent_of_the_mean_size": 28.0, "mean_absolute_difference_in_changes_between_members_as_percent_of_their_mean_size": 8.3}, "optB88-vdW against rev-vdW-DF2": {"on_each_member's_sign": {"agree": 3, "disagree": 0}, "on_each_pair's_order": {"agree": 2, "disagree": 0, "too_close_to_tell": 1}, "mean_difference": 0.0133, "mean_absolute_difference_as_percent_of_the_mean_size": 12.9, "mean_absolute_difference_in_changes_between_members_as_percent_of_their_mean_size": 27.8}, "RPBE against rev-vdW-DF2": {"on_each_member's_sign": {"agree": 3, "disagree": 0}, "on_each_pair's_order": {"agree": 1, "disagree": 0, "too_close_to_tell": 2}, "mean_difference": 0.00667, "mean_absolute_difference_as_percent_of_the_mean_size": 47.3, "mean_absolute_difference_in_changes_between_members_as_percent_of_their_mean_size": 94.4}}}, {"quantity": "the barrier, as the rise from the reactants to the highest of them, the top and the products, in eV", "methods_and_checks": ["Plane-wave PAW DFT. rev-vdW-DF2 made the structures and vibrations, from starts that learned potentials proposed, and r²SCAN+rVV10, optB88-vdW and RPBE are single points on those structures. optB88-vdW is close kin to rev-vdW-DF2, so their agreement shows little, and RPBE has no dispersion, so it binds large fragments too weakly. A star marks what is adsorbed. Each fragment is alone in its cell on a clean face, where a film that grows is crowded and rough. Energies are electronic, with no zero-point energy unless they say so. Against 15 barriers of small molecules on Ru, Rh, Ir and NiAl, derived from measurements (three are those of functionals that match molecular beams, one of them RPBE), the mean absolute error was 0.41 eV (46% of the mean size) in rev-vdW-DF2, 0.50 (55%) in r²SCAN+rVV10, 0.35 (39%) in optB88-vdW and 0.16 (18%) in RPBE. On average rev-vdW-DF2 put the 7 from the gas 0.56 eV (77%) too low, the 5 splittings on the surface 0.29 eV (31%) too low and the 3 recombinations 0.28 eV (22%) too high. In rev-vdW-DF2, 29 differences between them of over 0.2 eV (0.87 on average) were 58% off, and 86% had the right sign. So rev-vdW-DF2 missed our pass mark (0.2 eV and 25%, with differences under 50% off and 85% right in sign). RPBE met it. Trends between faces are barely tested. No measured case had a halogen, a precursor or a large ligand, or was on Mo or a silicide. In all 26 whole reactions that were checked against tabulated enthalpies (of metal halides, carbonyls and RuO₄), all four methods put the way from the gaseous precursor to the film too far uphill, by a mean 1.6 to 1.9 eV a molecule (47% to 57% of the mean size). Their spread doesn't show this error, and how it's shared among the steps is unknown."], "members": [{"member": "MnP-type RhSi(011)", "rev-vdW-DF2": 0.82, "r²SCAN+rVV10": 0.88, "optB88-vdW": 0.94, "RPBE": 0.86}, {"member": "Rh(111)", "rev-vdW-DF2": 0.66, "r²SCAN+rVV10": 0.77, "optB88-vdW": 0.63, "RPBE": 0.53}, {"member": "RhAl(110)", "rev-vdW-DF2": 1.32, "r²SCAN+rVV10": 1.49, "optB88-vdW": 1.36, "RPBE": 1.22}], "agreement": {"margin": 0.05, "all methods but RPBE": {"on_each_member's_sign": {"agree": 3, "disagree": 0}, "on_each_pair's_order": {"agree": 3, "disagree": 0}}, "all methods": {"on_each_member's_sign": {"agree": 3, "disagree": 0}, "on_each_pair's_order": {"agree": 3, "disagree": 0}}, "r²SCAN+rVV10 against rev-vdW-DF2": {"on_each_member's_sign": {"agree": 3, "disagree": 0}, "on_each_pair's_order": {"agree": 3, "disagree": 0}, "mean_difference": 0.113, "mean_absolute_difference_as_percent_of_the_mean_size": 12.1, "mean_absolute_difference_in_changes_between_members_as_percent_of_their_mean_size": 16.7}, "optB88-vdW against rev-vdW-DF2": {"on_each_member's_sign": {"agree": 3, "disagree": 0}, "on_each_pair's_order": {"agree": 3, "disagree": 0}, "mean_difference": 0.0433, "mean_absolute_difference_as_percent_of_the_mean_size": 6.8, "mean_absolute_difference_in_changes_between_members_as_percent_of_their_mean_size": 22.7}, "RPBE against rev-vdW-DF2": {"on_each_member's_sign": {"agree": 3, "disagree": 0}, "on_each_pair's_order": {"agree": 3, "disagree": 0}, "mean_difference": -0.0633, "mean_absolute_difference_as_percent_of_the_mean_size": 9.6, "mean_absolute_difference_in_changes_between_members_as_percent_of_their_mean_size": 25.8}}}]}